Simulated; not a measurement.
{"material": "amorphous SiO₂/largely crystalline HfO₂ with an oxide layer of 50% Ge and 50% Lu", "family": "dipole layers between amorphous silica and largely crystalline hafnia", "design": {"dopant": "Ge", "codopant": "Lu", "share": 50}, "added_cations_1e14_per_cm2": {"Ge": 3.63, "Lu": 3.63}, "method": "Learned potentials made this structure. NEP89 quenched the two films, and PET-MAD relaxed them, and then, with every mass set to 25 u, melted the middle of the stack at 5000 K, held it at 3200 K for 4.5 ps, cooled it to 1400 K in 9 ps and then to 100 K, and relaxed it. r²SCAN at 500 eV (PAW, Γ point, dipole correction) then relaxed it for up to 12 steps, towards 0.12 eV/Å. Atoms tagged 0 stayed where the potentials put them, and those tagged 2 moved as one body. The undoped stacks' and crystalline oxides' values were calculated beforehand in the DFT code, with the same PAW files. A threshold shift is the vacuum step of a blank, which is the same stack with a layer of HfO₂, less this stack's.", "check_against_measurements": "This method missed its check: for six elements, differences between mean shifts were 0.32 V off, where 0.25 was allowed and predicting no change gives 0.44. That supports a large change's direction, and not its size. The other quantities are unchecked. No measured shift was compared for Ge. No measured shift was compared for Lu.", "limits": "There is no silicon channel, gate metal or fixed charge, and the layer was put at the interface by hand. The potentials have no explicit long-range electrostatics. PET-MAD's energies favour large dipoles more than r²SCAN's do, so it probably exaggerates differences between layers. The slab's free faces can set its gap. The melt's height is fixed by an assumed volume for each oxide, which the added thickness mostly repeats.", "note": "This is one small glass. Its step scatters from glass to glass by 0.6 to 1.2 V, depending on the layer, so only the mean of many is a prediction. A state's shares are as the DFT code divides it among the atoms, and another division would give other shares.", "zero_of_the_shifts": "The blank only adds HfO₂ to HfO₂, which should shift nothing, yet its vacuum step lies 0.26 ± 0.05 V from that of the stack with no layer, for an unknown cause. So the zero of these shifts is unsure by about that much, and those from the blank were mostly more negative than the measured ones. This layer's mean shift is negative from the blank and positive from the stack with no layer, so the calculation doesn't show which way it moves a threshold.", "threshold_shift_of_all_cells_V": {"mean": -0.124, "standard_error": 0.075, "cells": 124, "mean_from_the_stack_with_no_layer": 0.142}, "r2SCAN": {"vacuum_step_hafnia_less_silica_eV": -0.078, "slab_gap_eV": 4.159, "highest_filled_state_shares": {"O": 0.94, "Si": 0.0, "Hf": 0.04, "Ge": 0.0, "Lu": 0.02}, "lowest_empty_state_shares": {"O": 0.69, "Si": 0.18, "Hf": 0.04, "Ge": 0.07, "Lu": 0.02}, "threshold_shift_V": -1.515, "largest_force_left_eV_per_angstrom": 0.089, "dopants": {"Ge": {"effective_coordination_number": 3.94, "oxygen_bond_angstrom": 1.755, "share_of_its_oxygens_on_Si": 0.27, "share_of_its_oxygens_on_Hf": 0.6}, "Lu": {"effective_coordination_number": 5.73, "oxygen_bond_angstrom": 2.231, "share_of_its_oxygens_on_Si": 0.32, "share_of_its_oxygens_on_Hf": 0.68}}, "Si_O_Si_bridges": 43, "oxygens_on_one_Si": 10, "O_O_bonds": 0}, "structure_from_the_learned_potentials": {"cell_angstrom": [10.5, 10.5, 29.0], "elements": "O O O Si O O Si O O Si Si Si O O Si Si O Si O Si O Si Si Si O O Si O Si O O O Si Si O O Si O O Si O O Si O O O O O O O O O O Si O Si Si O O Si O O O O O O O O Si O O O O O O O Hf Hf Hf Hf Hf Hf O Hf O Hf O O O O Hf O Hf O O O Hf O O Hf O O O O O O Hf Hf O O O O Hf Hf O O O O O O O O O O Hf O O O O O Hf Hf Hf Hf O Hf O Hf O O O O O Hf Ge O Lu O Lu O Ge O O O O Lu O Lu O O Ge O O O Ge O", "tags": "1001000010000011101111011111001000101000010000101111001100011000011101012112222121111112122211222211221111112121212121112122212122112222121212211111111111111111111111", "positions_angstrom": [[2.021, 9.537, 15.174], [1.394, 6.51, 7.383], [8.62, 4.161, 5.126], [0.565, 6.61, 10.912], [8.257, 10.079, 8.665], [5.277, 7.773, 5.597], [3.845, 8.242, 6.165], [9.301, 0.424, 6.564], [4.985, 8.384, 10.153], [4.896, 7.31, 8.876], [1.675, 0.043, 8.751], [8.517, 4.153, 8.254], [9.757, 8.275, 7.297], [2.667, 0.768, 7.714], [8.506, 10.074, 10.239], [7.106, 2.365, 10.938], [5.806, 2.331, 11.899], [6.628, 7.547, 6.451], [4.31, 5.957, 9.543], [0.998, 9.657, 11.364], [4.094, 2.16, 9.915], [8.687, 3.629, 15.168], [4.367, 3.67, 6.168], [4.632, 8.407, 11.789], [10.043, 10.164, 10.741], [9.894, 5.692, 11.582], [8.444, 5.011, 11.264], [0.947, 8.054, 11.591], [2.022, 5.938, 6.0], [6.277, 7.185, 8.018], [7.316, 5.752, 12.194], [3.202, 4.806, 6.034], [3.911, 0.792, 6.704], [8.727, 9.536, 7.215], [6.561, 2.633, 9.441], [3.847, 7.892, 7.769], [7.576, 6.272, 13.789], [3.892, 2.138, 5.746], [4.679, 3.568, 7.758], [0.535, 7.675, 8.103], [0.061, 2.708, 6.294], [8.235, 3.37, 11.556], [7.195, 4.681, 5.796], [7.486, 8.92, 6.383], [1.434, 8.998, 8.347], [0.747, 5.16, 5.284], [9.944, 4.043, 16.15], [3.81, 9.864, 5.923], [10.482, 7.037, 9.467], [7.955, 0.976, 10.925], [7.875, 8.839, 11.022], [3.231, 2.06, 12.461], [7.202, 4.192, 7.334], [10.064, 4.243, 5.945], [1.267, 3.885, 18.124], [3.554, 5.75, 10.985], [5.148, 2.332, 8.686], [7.341, 6.294, 5.735], [0.371, 0.977, 8.55], [4.286, 2.712, 11.428], [2.041, 10.364, 10.317], [2.702, 7.331, 5.411], [9.688, 4.899, 7.396], [8.979, 2.593, 8.37], [5.714, 4.137, 5.318], [1.94, 5.763, 10.802], [4.009, 4.295, 11.516], [8.258, 4.969, 9.639], [9.943, 1.676, 7.418], [4.018, 6.903, 12.012], [5.21, 1.019, 7.699], [3.596, 9.515, 12.373], [9.982, 0.735, 23.874], [6.33, 9.524, 20.225], [1.824, 4.551, 13.835], [1.232, 3.128, 21.858], [2.985, 4.546, 22.34], [1.232, 1.883, 23.446], [8.238, 7.128, 23.449], [9.72, 0.129, 18.531], [6.484, 4.547, 22.339], [8.226, 2.87, 19.71], [0.598, 2.8, 11.764], [8.267, 7.925, 19.784], [7.71, 6.904, 17.689], [4.659, 8.14, 19.717], [4.907, 1.47, 17.852], [8.244, 8.377, 21.867], [9.962, 4.232, 20.175], [1.234, 5.656, 22.059], [9.985, 9.792, 22.352], [1.236, 8.378, 21.866], [1.369, 2.883, 19.821], [1.607, 1.941, 14.409], [9.988, 8.424, 23.829], [2.984, 8.426, 23.822], [8.234, 1.881, 23.444], [2.982, 3.178, 23.815], [6.597, 4.221, 20.29], [1.468, 4.102, 15.778], [9.983, 3.177, 23.82], [4.733, 0.408, 22.056], [10.021, 9.476, 20.248], [4.918, 4.101, 18.377], [6.468, 6.771, 14.876], [1.606, 5.823, 16.618], [6.469, 5.366, 18.591], [2.835, 0.253, 13.798], [4.735, 5.66, 22.051], [10.075, 7.037, 19.38], [6.481, 3.177, 23.81], [3.018, 9.386, 20.246], [2.982, 9.794, 22.349], [6.415, 0.152, 18.453], [2.988, 5.983, 23.868], [5.038, 6.549, 17.6], [8.236, 0.404, 22.06], [8.14, 4.252, 18.253], [10.111, 1.724, 19.651], [2.949, 1.735, 19.795], [2.983, 0.738, 23.871], [6.453, 1.686, 19.904], [1.231, 0.406, 22.061], [4.731, 3.134, 21.856], [6.483, 9.795, 22.348], [3.316, 3.472, 16.362], [6.485, 5.984, 23.867], [8.123, 1.343, 18.038], [8.239, 3.128, 21.858], [8.236, 5.657, 22.056], [6.322, 7.848, 16.602], [4.667, 2.718, 19.782], [4.732, 1.884, 23.44], [4.737, 7.13, 23.446], [9.984, 5.982, 23.872], [9.985, 4.543, 22.344], [4.186, 0.945, 15.105], [1.235, 7.129, 23.451], [5.141, 9.05, 18.017], [6.486, 8.426, 23.82], [6.439, 6.916, 19.96], [4.735, 8.382, 21.864], [6.481, 0.737, 23.869], [1.34, 8.307, 19.752], [1.288, 10.286, 16.514], [0.977, 10.484, 12.739], [9.742, 1.394, 12.507], [6.828, 9.819, 16.308], [10.06, 5.223, 18.148], [8.477, 7.629, 13.545], [1.735, 3.035, 13.012], [10.082, 0.295, 16.451], [8.169, 9.366, 18.472], [8.383, 5.018, 14.382], [9.276, 2.425, 14.214], [8.107, 0.859, 15.567], [7.447, 2.862, 15.815], [3.154, 5.29, 18.094], [0.969, 9.395, 18.043], [8.214, 10.427, 13.502], [3.748, 1.78, 16.568], [2.975, 4.293, 20.206], [2.857, 7.042, 19.325], [5.918, 8.64, 12.761], [7.63, 8.954, 12.783], [2.158, 1.167, 17.124]]}, "structure_after_r2SCAN": {"cell_angstrom": [10.5, 10.5, 29.0], "elements": "O O O Si O O Si O O Si Si Si O O Si Si O Si O Si O Si Si Si O O Si O Si O O O Si Si O O Si O O Si O O Si O O O O O O O O O O Si O Si Si O O Si O O O O O O O O Si O O O O O O O Hf Hf Hf Hf Hf Hf O Hf O Hf O O O O Hf O Hf O O O Hf O O Hf O O O O O O Hf Hf O O O O Hf Hf O O O O O O O O O O Hf O O O O O Hf Hf Hf Hf O Hf O Hf O O O O O Hf Ge O Lu O Lu O Ge O O O O Lu O Lu O O Ge O O O Ge O", "tags": "1001000010000011101111011111001000101000010000101111001100011000011101012112222121111112122211222211221111112121212121112122212122112222121212211111111111111111111111", "positions_angstrom": [[2.2, 9.171, 15.038], [1.394, 6.51, 7.383], [8.62, 4.161, 5.126], [0.603, 6.531, 10.878], [8.257, 10.079, 8.665], [5.277, 7.773, 5.597], [3.845, 8.242, 6.165], [9.301, 0.424, 6.564], [5.033, 8.348, 10.148], [4.896, 7.31, 8.876], [1.675, 0.043, 8.751], [8.517, 4.153, 8.254], [9.757, 8.275, 7.297], [2.667, 0.768, 7.714], [8.505, 9.941, 10.245], [7.146, 2.261, 10.899], [5.865, 2.297, 11.877], [6.628, 7.547, 6.451], [4.32, 5.936, 9.506], [1.026, 9.572, 11.334], [4.114, 2.125, 9.914], [8.805, 3.318, 15.186], [4.367, 3.67, 6.168], [4.697, 8.306, 11.78], [10.061, 10.051, 10.694], [9.95, 5.584, 11.544], [8.513, 4.875, 11.248], [1.002, 7.968, 11.555], [2.022, 5.938, 6.0], [6.277, 7.185, 8.018], [7.364, 5.518, 12.203], [3.202, 4.806, 6.034], [3.911, 0.792, 6.704], [8.727, 9.536, 7.215], [6.585, 2.578, 9.416], [3.847, 7.892, 7.769], [7.641, 5.959, 13.807], [3.892, 2.138, 5.746], [4.679, 3.568, 7.758], [0.535, 7.675, 8.103], [0.061, 2.708, 6.294], [8.349, 3.216, 11.463], [7.195, 4.681, 5.796], [7.486, 8.92, 6.383], [1.434, 8.998, 8.347], [0.747, 5.16, 5.284], [10.098, 3.715, 16.115], [3.81, 9.864, 5.923], [10.494, 6.998, 9.452], [7.91, 0.822, 10.935], [7.951, 8.662, 11.02], [3.317, 1.952, 12.462], [7.202, 4.192, 7.334], [10.064, 4.243, 5.945], [1.467, 3.189, 18.072], [3.583, 5.681, 10.949], [5.148, 2.332, 8.686], [7.341, 6.294, 5.735], [0.371, 0.977, 8.55], [4.335, 2.656, 11.436], [2.051, 10.338, 10.307], [2.702, 7.331, 5.411], [9.688, 4.899, 7.396], [8.979, 2.593, 8.37], [5.714, 4.137, 5.318], [1.972, 5.684, 10.746], [4.049, 4.236, 11.485], [8.254, 4.938, 9.64], [9.943, 1.676, 7.418], [4.042, 6.823, 11.983], [5.21, 1.019, 7.699], [3.674, 9.438, 12.29], [10.234, 0.007, 23.843], [6.609, 8.822, 20.182], [1.936, 4.314, 13.914], [1.485, 2.4, 21.827], [3.237, 3.818, 22.308], [1.484, 1.155, 23.414], [8.49, 6.4, 23.418], [9.953, -0.505, 18.493], [6.737, 3.819, 22.307], [8.486, 2.237, 19.682], [0.657, 2.642, 11.802], [8.462, 7.32, 19.747], [7.874, 6.35, 17.657], [4.887, 7.459, 19.674], [5.171, 0.911, 17.786], [8.496, 7.649, 21.835], [10.232, 3.554, 20.166], [1.486, 4.928, 22.027], [10.237, 9.064, 22.321], [1.488, 7.649, 21.834], [1.626, 2.185, 19.778], [1.74, 1.715, 14.441], [10.24, 7.696, 23.797], [3.236, 7.698, 23.791], [8.486, 1.153, 23.413], [3.234, 2.45, 23.783], [6.827, 3.541, 20.251], [1.648, 3.643, 15.824], [10.235, 2.449, 23.788], [4.985, -0.321, 22.024], [10.265, 8.839, 20.202], [5.185, 3.489, 18.341], [6.49, 6.375, 14.859], [1.79, 5.305, 16.789], [6.715, 4.748, 18.583], [2.914, 0.05, 13.783], [4.988, 4.932, 22.02], [10.287, 6.434, 19.37], [6.734, 2.449, 23.778], [3.267, 8.722, 20.207], [3.234, 9.066, 22.317], [6.646, -0.454, 18.439], [3.241, 5.255, 23.836], [5.223, 6.026, 17.739], [8.488, -0.324, 22.028], [8.412, 3.679, 18.284], [10.353, 1.062, 19.627], [3.229, 1.071, 19.746], [3.236, 0.009, 23.839], [6.705, 1.026, 19.882], [1.484, -0.323, 22.03], [4.983, 2.406, 21.824], [6.735, 9.067, 22.316], [3.53, 3.007, 16.357], [6.738, 5.256, 23.835], [8.364, 0.767, 17.986], [8.492, 2.4, 21.826], [8.488, 4.929, 22.024], [6.479, 7.351, 16.643], [4.931, 2.085, 19.746], [4.984, 1.155, 23.408], [4.989, 6.402, 23.414], [10.236, 5.254, 23.84], [10.237, 3.815, 22.312], [4.366, 0.606, 15.01], [1.488, 6.401, 23.419], [5.326, 8.503, 18.011], [6.739, 7.698, 23.788], [6.696, 6.24, 19.984], [4.987, 7.654, 21.832], [6.733, 0.009, 23.837], [1.574, 7.679, 19.723], [1.522, 9.766, 16.49], [1.012, 10.363, 12.719], [9.746, 1.233, 12.452], [7.049, 9.319, 16.312], [10.336, 4.628, 18.2], [8.501, 7.35, 13.575], [1.803, 2.838, 13.042], [10.321, -0.207, 16.429], [8.394, 8.775, 18.423], [8.476, 4.698, 14.365], [9.386, 2.117, 14.234], [8.292, 0.491, 15.654], [7.587, 2.534, 15.857], [3.395, 4.659, 18.143], [1.217, 8.812, 17.978], [8.335, 10.164, 13.497], [3.99, 1.319, 16.554], [3.22, 3.607, 20.157], [3.06, 6.38, 19.379], [5.983, 8.465, 12.756], [7.706, 8.705, 12.805], [2.424, 0.629, 17.09]]}, "run_times": ["melt and quench of 2 cells with the learned potential PET-MAD, 64 runs (166 atoms): 2,081 to 5,269 s each on 4 vCPUs (AMD EPYC, Intel Xeon).", "r²SCAN relaxation, 128 runs (166 atoms): 111 to 739 s each on 16 vCPUs (AMD EPYC, Intel Xeon).", "HSE06 single point, 4 runs (166 atoms): 415 to 2,049 s each on 16 vCPUs (AMD EPYC, Intel Xeon)."]}